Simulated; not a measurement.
{"formula": "Y8Cu7MgO20", "space_group": "P1", "property": "effective masses", "method": {"name": "r²SCAN without spin–orbit coupling or phonons, as the bare bands' conductivity masses, averaged over each edge's carriers at 300 K", "program": "The DFT code and BoltzTraP2 26.3.1"}, "notes": ["A carrier's mass is the harmonic mean over directions.", "The distance to the next band is the least at one k-point, among the states within 0.1 eV of the edge.", "A density-of-states mass is that of one band with both spins which would hold as many carriers.", "The moments are held in their order, which a real crystal may have lost at 300 K. Another order, even of nearly the same energy, can halve or double a heavy mass.", "Values are capped at 50 mₑ. A heavier mass is only rough, and the interpolation's noise can make it far too light.", "Coordinates of k are in the reciprocal axes of the conventional cell.", "The remaining notes are on the crystal's structure and ground state.", "r²SCAN can choose the wrong magnetic order, or give one to a crystal that really has none."], "caution": "Some of these results are doubtful; see the notes after them.", "values": {"electron_mass_mₑ": 36, "electron_masses_by_direction_mₑ": {"along a": 13, "along b": "over 50", "along c": "over 50"}, "electron_density_of_states_mass_mₑ": 6.9, "effective_density_of_conduction_states_at_300_K_per_cm3": 4.6e+20, "conduction_bottom_at": "Γ", "distance_to_the_next_conduction_band_of_its_spin_eV": 0.3, "distance_to_the_conduction_bottom_of_the_other_spin_eV": 0.32, "hole_mass_mₑ": 13, "hole_masses_by_direction_mₑ": {"at 7° from the normal to the ac plane": 10, "at 6° from a": 12, "at 3° from the normal to the ab plane": 22}, "hole_density_of_states_mass_mₑ": 7.2, "effective_density_of_valence_states_at_300_K_per_cm3": 4.8e+20, "valence_top_at": "zone-boundary point k = (0, 0.5, −0.5)", "distance_to_the_next_valence_band_of_its_spin_eV": 0.01, "distance_to_the_valence_top_of_the_other_spin_eV": 0.01}, "structure": {"cell": {"a": 3.496, "b": 10.795, "c": 12.493, "alpha": 90.37, "beta": 90.09, "gamma": 90.28}, "sites": [["Y", "1a", 0, 0, 0], ["Y", "1a", 0.0035, 0.1671, 0.6753], ["Y", "1a", 0.0369, 0.6681, 0.6698], ["Y", "1a", 0.0386, 0.5013, 0.0074], ["Y", "1a", 0.496, 0.4152, 0.5036], ["Y", "1a", 0.4893, 0.2475, 0.177], ["Y", "1a", 0.553, 0.7502, 0.1746], ["Y", "1a", 0.549, 0.9155, 0.5034], ["Cu", "1a", 0.1123, 0.9687, 0.2866], ["Cu", "1a", 0.1154, 0.6963, 0.3888], ["Cu", "1a", 0.4395, 0.2222, 0.8903], ["Cu", "1a", 0.4407, 0.9464, 0.7842], ["Cu", "1a", 0.6121, 0.4516, 0.7882], ["Cu", "1a", 0.9277, 0.1952, 0.3915], ["Cu", "1a", 0.9318, 0.4689, 0.2879], ["Mg", "1a", 0.5241, 0.7104, 0.885], ["O", "1a", -0.0017, 0.5312, 0.4382], ["O", "1a", -0.0023, 0.3804, 0.15], ["O", "1a", -0.0013, 0.6061, 0.8456], ["O", "1a", 0.049, 0.8829, 0.1466], ["O", "1a", 0.0437, 0.7837, 0.5247], ["O", "1a", 0.0502, 0.0306, 0.4363], ["O", "1a", 0.0533, 0.6335, 0.2407], ["O", "1a", 0.1312, 0.0842, 0.8379], ["O", "1a", 0.4273, 0.8338, 0.3379], ["O", "1a", 0.5057, 0.2839, 0.7416], ["O", "1a", 0.5047, 0.1358, 0.0277], ["O", "1a", 0.5033, 0.8857, 0.9328], ["O", "1a", 0.5084, 0.0361, 0.6478], ["O", "1a", 0.5357, 0.6299, 0.0316], ["O", "1a", 0.537, 0.7817, 0.7306], ["O", "1a", 0.5422, 0.5311, 0.6522], ["O", "1a", 0.5507, 0.3911, 0.9325], ["O", "1a", 0.6198, 0.3326, 0.3402], ["O", "1a", 0.9853, 0.1333, 0.2419], ["O", "1a", 0.9986, 0.2833, 0.5294]], "relaxed_in": "r²SCAN", "starting_structure": "a calculated one from the Materials Project"}, "ground_state": {"method": "r²SCAN", "program": "dft", "energy_above_hull_meV_per_atom": 41, "magnetic_order": "ferrimagnetic", "kind_of_order_is_decided_in_this_method": false}, "notes_on_the_results": {"notes": ["The conduction band comes within 0.02 eV of its bottom at the zone-boundary point k = (0, 0.5, −0.5) too.", "Electrons, whose edge lies at Γ: 12.9 mₑ along a, 180 along b and 7600 along c, with a harmonic mean of 36.2. Their band comes within 0.02 eV of that edge at the zone-boundary point k = (0, 0.5, −0.5), where the gap counts as direct. Their density-of-states mass, that of one band with both spins which would hold as many carriers as all their valleys do, is 6.94 mₑ. At the edge's own wavevector, the next band of its spin lies 0.40 eV higher. Among the states within 0.1 eV of the edge, that vertical distance falls to about 0.30 eV. The other spin's edge lies about 0.32 eV higher.", "HSE06 puts a band edge in another valley, so the masses may differ from these.", "The gap of these bands, 1.10 eV, is well under HSE06's, 3.16, but HSE06 can overstate the gaps of such compounds, so either may be the nearer.", "The remaining notes are on the crystal's structure and ground state.", "The magnetic order is undecided, since the lowest states are too close to rank with confidence.", "Without a U, the gap in r²SCAN of a compound with moments on an open d shell can be several times too narrow."], "on_the_method": {"known_error": "We have no test on magnets or on bands as narrow as its electrons' and holes', whose masses depend strongly on the functional, and whose real carriers often hop as small polarons."}}, "run_times": {"this_property": ["r²SCAN single point with band energies, 8 runs (36 atoms, 96 k-points, spin-polarised): from 97 s (bands at 14 k-points) to 7.8 min (bands at 160 k-points) on 16 vCPUs, summing to 43 min.", "BoltzTraP2, band interpolation and Boltzmann transport (36 atoms, 10 bands, 328 irreducible k-points): 5 s on 4 vCPUs (Intel Xeon).", "Together these used 11 vCPU-hours."]}}